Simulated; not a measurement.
{"formula": "Sr2Rh4AgSb3", "space_group": "P-4m2", "property": "optical response and colour of a metal", "method": {"name": "r²SCAN", "program": "dft", "known_error": "In our tests on 21 metals, its reflectance near 633 nm missed the measured one by 4 percentage points in the median, but by 19 to 28 in copper, TiN and AuAl₂, and in an earlier test by 38 in VN."}, "notes": ["The spectrum is that of independent particles, without local fields or spin–orbit coupling. The free electrons' damping isn't calculated, but taken as 0.1 eV. The transitions between bands are smeared by 0.1 eV, and their lifetimes, which would smooth peaks and dips, are left out.", "A reflectance is a flat surface's at normal incidence, and the colour is that of its mirror reflection in daylight. They and ε are means over polarisations. The film is free-standing and has that mean ε, and the sunlight is AM1.5G. The sphere is far smaller than the wavelength, and a value for a range is a mean over photon energy.", "The lowest plasmon is taken as the first energy at which ε₁ rises through zero with an ε₂ under 2, or under 5 if that zero is sharp. The strongest peak of energy loss can lie far higher. Over 8 eV ε₁ often grazes zero, so the plasmon can be many eV wide, and another zero could have counted. Its energy hasn't been tested against measurement."], "values": {"unscreened_plasma_energy_of_free_electrons_eV": 3.35, "least_unscreened_plasma_energy_over_polarisations_eV": 3.01, "polarisation_of_plasmon_and_onset": "across c", "lowest_plasmon_eV": 13.24, "interband_onset_eV": null, "reflectance_percent": {"450 nm": 48, "550 nm": 51, "633 nm": 51, "650 nm": 51}, "permittivity_at_633_nm": {"ε1": -1.2, "ε2": 14}, "interband_ε2": {"0.5 eV": 58, "0.75 eV": 34, "1 eV": 33, "1.25 eV": 25, "1.5 eV": 16, "2 eV": 14, "3 eV": 8.8, "5 eV": 5.3}, "plasmonic_quality_−ε1/ε2_at_633_nm": 0.09, "colour_CIELAB": {"L*": 76, "a*": 1, "b*": 3, "C*": 3}, "sunlight_absorbed_by_an_opaque_piece_percent": 44, "daylight_through_a_10_nm_film_percent": 34, "width_of_hyperbolic_range_eV": 0.0, "absorption_of_a_small_sphere_in_water_um2_per_um3": {"400 to 700 nm": 24, "700 to 1350 nm": 7.4}, "mean_interband_ε2_from_800_to_2500_nm": 31}, "structure": {"cell": {"a": 4.439, "c": 10.933}, "sites": [["Sr", "2g", 0, 0.5, 0.2572], ["Rh", "1a", 0, 0, 0], ["Rh", "1b", 0.5, 0.5, 0], ["Rh", "2g", 0, 0.5, 0.6351], ["Ag", "1c", 0.5, 0.5, 0.5], ["Sb", "1d", 0, 0, 0.5], ["Sb", "2g", 0, 0.5, 0.8696]], "relaxed_in": "r²SCAN", "starting_structure": "a calculated one from the Alexandria database"}, "ground_state": {"method": "r²SCAN", "program": "dft", "energy_above_hull_meV_per_atom": 7, "magnetic_order": "none"}, "notes_on_the_results": {"notes": ["The free electrons' plasma energy is 3.35 eV (3.5 across c and 3.0 along c). The plasmon is given for light polarised across c, where the crystal conducts best. That polarisation's ε₁ first rises through zero at 1.65 eV, but with an ε₂ of 11 that is too damped to count as a plasmon. The lowest zero that is sharp, or has little loss, is the plasmon at 13.24 eV.", "For light polarised across c, the ε₂ of the transitions between bands is already over 1 at 0.3 eV, the lowest energy that is looked at, so no onset is given. A clear window, in which it stays under 1 just above the plasmon, is looked for only where the plasmon lies under 5 eV.", "At 633 nm, by axis, ε is 2.5 + 14i across c and −8.6 + 13i along c. Depending on the polarisation, it reflects 45% across c and 63% along c, a contrast of 18 points.", "The absorption of a small sphere of it in water has no strong, clear peak between 0.5 and 5 eV. The sphere's plasmon needs ε₁ near −3.5 and a small ε₂.", "From 3.42 eV to 4.00 eV, ε₁ is negative for one polarisation and positive for another, and that is the widest of several such stretches. But to count as hyperbolic it has to be larger in size than ε₂ in both, and no such range is 0.05 eV wide. Within that stretch it comes nearest at 3.53 eV, where ε is −1.5 + 6.6i across c and 0.90 + 3.8i along c."]}, "run_times": {"this_property": ["r²SCAN single point with independent-particle optics (10 atoms, 294 k-points, 147-point k-mesh for the optics, 171 bands, k·p interpolation between the k-points): 2.0 min on 4 vCPUs (AMD EPYC)."]}}